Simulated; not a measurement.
{"formula": "LiIrGa2", "space_group": "Fm-3m", "property": "orbital make-up of the electronic states", "method": {"name": "r²SCAN, with Löwdin's projections of the states", "program": "our DFT code", "known_error": "In our tests on 61 crystals, our DFT code and VASP agreed within 0.05 eV on a centre and 1 point on a share nine times in ten, but another choice of orbitals often changes a share by 10 to 60% of itself, and typically moves a centre by 0.1 eV, or by 0.3 for an early metal's d and 0.7 for a metal's p."}, "notes": ["Our DFT code projects the states on free atoms' orbitals, made orthogonal by Löwdin's method, and our own script averages over energy, so counts and shares are approximate.", "A shell's centre is the mean energy of the middle 80% of its filled states, over all its element's atoms, and its marks are the means around their 10% and 90% points. Its count includes its share of the bonds, so a formally empty shell has one too.", "Energies are from the Fermi level, and states are counted down to −12 eV, or −17 for Ga 4s and Ga 4p. A shell may have gaps between its marks, so its centre is a mean and needn't be a level. Weight in a distant band can pull a mark far out, and the centre too.", "Densities of states are of both spins, and are converged to about 5%, except beside narrow peaks and in dips. Those at the Fermi level are averaged over about 0.1 eV, so beside a steep edge they take in its tail.", "The rest of the states lies in shells that aren't named, such as most elements' outer s, or in no orbital, as between the atoms. Most metals' empty p shells aren't projected on, so their neighbours' counts and shares take in part of that weight.", "These states are calculated without spin–orbit coupling, which would split Ir 5d."], "structure": {"cell": {"a": 6.028}, "sites": [["Li", "4a", 0, 0, 0], ["Ir", "4b", 0.5, 0.5, 0.5], ["Ga", "8c", 0.25, 0.25, 0.25]], "relaxed_in": "r²SCAN", "starting_structure": "a measured one from the Crystallography Open Database"}, "values": {"filled_shells": {"Ir 5d": {"electrons_per_atom": 8.2, "centre_eV": -2.97, "lower_mark_eV": -5.3, "upper_mark_eV": -1.2}, "Ga 4s": {"electrons_per_atom": 1.1, "centre_eV": -7.43, "lower_mark_eV": -10.0, "upper_mark_eV": -3.5}, "Ga 4p": {"electrons_per_atom": 2.2, "centre_eV": -4.11, "lower_mark_eV": -8.4, "upper_mark_eV": -0.7}}, "states_at_the_fermi_level_per_eV_per_atom": 0.36, "mean_states_per_eV_per_atom_in_ranges_from_the_fermi_level": {"−1.5 to 0 eV": 0.34, "−0.3 to 0 eV": 0.37, "0 to 0.3 eV": 0.35, "0 to 1.5 eV": 0.26}, "shares_at_the_fermi_level_percent": {"Ga 4p": 49, "Ir 5d": 36, "Ga 4s": 8, "the rest": 7}, "states_at_the_fermi_level_per_eV_per_atom_of_its_element": {"Ir 5d": 0.51, "Ga 4s": 0.054, "Ga 4p": 0.35}}, "ground_state": {"method": "r²SCAN", "program": "our DFT code", "energy_above_hull_meV_per_atom": 0, "magnetic_order": "none"}, "notes_on_the_results": {"notes": ["Within 1.5 eV of the Fermi level the density of states, per eV and atom and averaged over about 0.1 eV, is highest (0.40) at −0.35 eV. Within 1.5 eV of the Fermi level it is lowest (0.14) at the upper end of that range."]}, "run_times": {"this_property": ["Our DFT code, r²SCAN single point with density of states (4 atoms, 10×10×10 k-mesh, 19×19×19 k-mesh for the density of states): 8 s on 4 vCPUs (AMD EPYC)."]}}